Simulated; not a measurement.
{"formula": "SrIn2As2", "space_group": "P6_3/mmc", "property": "relaxed structure and ground state", "method": {"name": "r²SCAN+rVV10", "program": "dft", "in_general": "The crystal is relaxed with density functional theory in a plane-wave PAW code, using r²SCAN+rVV10, with spin. That is r²SCAN, a meta-GGA functional, with the nonlocal rVV10 term for dispersion forces. DFT starts from a learned potential's guess (PET-MAD or PET-OMat) where that lies near the starting structure, and from the starting structure too where the guess goes far. A few collinear magnetic orders are tried wherever a moment survives, and the relaxation keeps the starting symmetry unless such an order lowers it. All this is at 0 K, for perfectly ordered crystals, without zero-point energy, spin–orbit coupling or a Hubbard U."}, "values": {"volume_Å3_per_atom": 28.09, "density_g_per_cm3": 5.52, "formation_energy_eV_per_atom": -0.797, "cohesive_energy_eV_per_atom": 3.47, "band_gap_eV": 0.1, "least_direct_gap_eV": 0.1, "magnetic_order": "none"}, "structure": {"cell": {"a": 4.229, "c": 18.13}, "sites": [["Sr", "2a", 0, 0, 0], ["In", "4f", "1/3", "2/3", 0.1733], ["As", "4f", "1/3", "2/3", 0.6087]], "relaxed_in": "r²SCAN+rVV10", "starting_structure": "a calculated one from the Materials Project", "before_relaxation": {"space_group": "P6_3/mmc", "cell": {"a": 4.259, "c": 18.205}, "sites": [["Sr", "2a", 0, 0, 0], ["In", "4f", "1/3", "2/3", 0.1731], ["As", "4f", "1/3", "2/3", 0.6088]]}}, "notes_on_the_results": {"notes": ["Relaxed SrIn₂As₂: space group P6_3/mmc, 10 atoms in the primitive cell, 28.09 Å³ per atom, 5.52 g/cm³", "Neighbours: Sr has 6 As at 3.14 Å [SrAs₆ octahedron, angles 85 to 95°]. In has 3 As at 2.71 Å and 1 In at 2.78 Å [InAs₃, with angles of 103°]. As has 3 In at 2.71 Å and 3 Sr at 3.14 Å. The shortest Sr–In distance is 3.98 Å.", "Formation energy: −0.797 eV per atom, from fcc Sr (space group Fm-3m, ferromagnetic in r²SCAN+rVV10, unlike the real metal; the moments lower it by about 8 meV per atom), fcc In (space group Fm-3m) and grey As (space group R-3m).", "Magnetism: no moments survive from a start with parallel spins.", "Band gap (r²SCAN+rVV10): 0.10 eV, direct, at Γ."]}, "run_times": {"this_calculation": ["r²SCAN+rVV10 single point, 4 runs (10 atoms): from 7 s (54 k-points, spin-polarised) to 16 s (162 k-points, spin-polarised, light settings) on 4 vCPUs, summing to 44 s.", "r²SCAN+rVV10 relaxation (10 atoms, 162 k-points, 6 steps): 25 s on 4 vCPUs (Intel Xeon 6975P-C).", "r²SCAN+rVV10 single point with band energies, 3 runs (10 atoms, 243 k-points): from 7 s (bands at 3 k-points) to 28 s (bands at 96 k-points) on 4 vCPUs (Intel Xeon), summing to 49 s.", "Together these used 7.9 vCPU-minutes."]}}